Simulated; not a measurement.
{"formula": "La7Ir4Pd", "space_group": "Cm", "property": "relaxed structure and formation energy", "method": {"name": "r²SCAN", "program": "our DFT code", "known_error": "On alloys and other crystals with few anions or none in our tests, it missed measured formation enthalpies by 0.05 eV per atom and volumes by 1.5% on average. Its competing phases and elements may have used any of our builds. Put on one zero, their energies agreed within 0.13 meV per atom in nine of ten, but about one magnetic run in fifty ended in another state."}, "notes": ["A learned potential took the relaxation's first steps, and DFT finished it. No distortion of lower symmetry was looked for, except any that an order of spins or orbitals brings, so the crystal may be unstable against one.", "The values with spin–orbit coupling rest on a further run, with no atom moved. All the others leave it out. In our tests on six compounds, our DFT code and VASP differed by 0.01 eV per atom on average in the coupling's effect on the formation energy.", "The hull is built from a list of measured and predicted phases of these elements, in the same method. Most of those were relaxed by a learned potential and then loosely by DFT, which in a few left the potential's cell as it was.", "In our tests the cohesive energies of 22 transition metals missed by 0.4 eV per atom on average, and a compound carries its elements' errors in proportion.", "The states at the Fermi level are averaged over about 0.1 eV.", "A label such as La1 counts that element's sites, in the structure's order.", "The formation energy is relative to double hcp La, fcc Ir and fcc Pd (ferromagnetic in r²SCAN, unlike the real metal; the moments lower that metal by about 10 meV per Pd atom).", "Our list of phases has no other structure of this formula, so none was compared."], "values": {"formation_energy_eV_per_atom": -0.74, "energy_above_hull_meV_per_atom": 29, "cohesive_energy_eV_per_atom": 5.75, "band_gap_eV": 0.0, "states_at_fermi_level_per_eV_per_atom": 0.63, "unenhanced_sommerfeld_coefficient_mJ_per_K2_per_mol_of_atoms": 1.48, "density_g_per_cm3": 9.02, "volume_Å3_per_atom": 28.34, "magnetic_order": "none", "formation_energy_with_spin_orbit_eV_per_atom": -0.709, "band_gap_with_spin_orbit_eV": 0.0, "states_at_fermi_level_with_spin_orbit_per_eV_per_atom": 0.65, "dimensions_of_bonding": 3, "is_polar": true, "nearest_neighbours_Å": {"La–Ir": 2.83, "La–Pd": 2.98}, "neighbours": {"La1": "4 Ir (2 at 2.89 and 2 at 3.24 Å), 1 Pd at 2.99 Å and 2 La at 3.65 and 3.81 Å", "La2": "5 Ir (2 at 2.90, 2 at 3.05 and 1 at 3.36 Å) and 5 La (1 at 3.65, 2 at 3.80 and 2 at 3.82 Å)", "La3": "3 Ir (2 at 2.83 and 1 at 3.68 Å), 2 Pd at 2.98 Å and 9 La at 3.91 to 4.09 Å", "La4": "5 Ir (2 at 2.90, 1 at 3.05 and 2 at 3.30 Å) and 5 La (1 at 3.69 and 4 at 3.82 Å)", "La5": "3 Ir (1 at 2.89 and 2 at 3.05 Å), 2 Pd at 3.00 Å and 4 La (1 at 3.69, 1 at 3.81 and 2 at 3.91 Å)", "La6": "3 Ir at 2.84 Å, 1 Pd at 2.98 Å and 5 La (2 at 3.80, 1 at 3.81 and 2 at 3.96 Å)", "La7": "4 Ir (1 at 2.88, 2 at 2.92 and 1 at 3.01 Å) and 3 La (1 at 3.81 and 2 at 3.82 Å)", "Ir1": "8 La at 2.84 to 3.68 Å", "Ir2": "7 La (2 at 2.92, 3 at 3.05 and 2 at 3.24 Å)", "Ir3 and Ir4": "6 La at 2.83 to 3.01 Å [octahedron, angles 83 to 97°]", "Pd": "6 La (3 at 2.98, 1 at 2.99 and 2 at 3.00 Å) [octahedron, angles 83 to 96°]"}, "lowest_mixture_of_other_formulas": [{"formula": "La5Ir3", "space_group": "P4/ncc", "share_of_atoms": 0.667, "formation_energy_eV_per_atom": -0.729, "structure_is_from": "the Materials Project"}, {"formula": "La2IrPd", "space_group": "P2_1/m", "share_of_atoms": 0.333, "formation_energy_eV_per_atom": -0.851, "structure_is_from": "OQMD"}], "energy_above_that_mixture_meV_per_atom": 29}, "structure": {"cell": {"a": 13.873, "b": 4.094, "c": 12.374, "beta": 104.58}, "sites": [["La", "2a", 0, 0, 0], ["La", "2a", 0.0851, 0, 0.3038], ["La", "2a", 0.2203, 0, 0.8452], ["La", "2a", 0.3906, 0, 0.4018], ["La", "2a", 0.4806, 0, 0.709], ["La", "2a", 0.6928, 0, 0.5648], ["La", "2a", 0.7837, 0, 0.1385], ["Ir", "2a", 0.051, 0, 0.5631], ["Ir", "2a", 0.4382, 0, 0.1739], ["Ir", "2a", 0.6175, 0, 0.928], ["Ir", "2a", 0.7379, 0, 0.3531], ["Pd", "2a", 0.8505, 0, 0.7787]], "relaxed_in": "r²SCAN", "before_relaxation": {"source": "a calculated one from the Alexandria database", "space_group": "Cm", "cell": {"a": 13.845, "b": 4.098, "c": 12.475, "beta": 104.76}, "sites": [["La", "2a", 0, 0, 0], ["La", "2a", 0.0808, 0, 0.304], ["La", "2a", 0.23, 0, 0.8555], ["La", "2a", 0.39, 0, 0.4028], ["La", "2a", 0.4832, 0, 0.7091], ["La", "2a", 0.6928, 0, 0.5644], ["La", "2a", 0.7794, 0, 0.1399], ["Ir", "2a", 0.0419, 0, 0.5477], ["Ir", "2a", 0.4337, 0, 0.1657], ["Ir", "2a", 0.6194, 0, 0.9275], ["Ir", "2a", 0.7356, 0, 0.3535], ["Pd", "2a", 0.8531, 0, 0.7772]]}}, "notes_on_the_results": {"notes": ["No lower state came from starting with parallel or opposed spins."]}, "run_times": {"relaxation_and_ground_state": ["The learned potential PET-MAD, first guess at the structure, which DFT may not use (12 atoms): 9 s on 4 vCPUs (AMD EPYC).", "Our DFT code, r²SCAN single point, 2 runs (12 atoms): 32 s (120 k-points, light settings) and 50 s (36 k-points, spin-polarised) on 4 vCPUs (AMD EPYC).", "Our DFT code, r²SCAN single point, 13 runs (12 atoms): from 20 s (120 k-points, spin-polarised, light settings) to 30 s (288 k-points) on 16 vCPUs (AMD EPYC), summing to 5.2 min.", "Our DFT code, r²SCAN relaxation (12 atoms, 120 k-points, 8 steps): 56 s on 16 vCPUs (AMD EPYC).", "Our DFT code, r²SCAN single point with band energies (12 atoms, 150 k-points, bands at 180 k-points): 49 s on 16 vCPUs (AMD EPYC).", "Our DFT code, r²SCAN single point with density of states (12 atoms, 80 k-points, 640-point k-mesh for the density of states): 43 s on 16 vCPUs (AMD EPYC).", "Our DFT code, r²SCAN+SOC single point with density of states (12 atoms, 80 k-points, 640-point k-mesh for the density of states): 3.1 min on 16 vCPUs (AMD EPYC).", "Together these used 3.0 vCPU-hours."]}}